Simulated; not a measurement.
{"material": "amorphous Al₀.₇Si₀.₃O₁.₂N₀.₃ on monolayer WSe₂", "family": "amorphous insulators on monolayer channels", "design": {"channel": "WSe2", "host": "Al", "guest": "Si", "share": 0.3, "nitrogen": 0.2}, "what": "one periodic stack of amorphous Al₀.₇Si₀.₃O₁.₂N₀.₃ and monolayer WSe₂, with two interfaces", "formula": "Al42W12H8N18O76Se24Si18", "method": "A stack is periodic, with one perfect trigonal prismatic sheet of 12 formula units between the two faces of a film of the insulator. The film was melted and quenched alone by the learned potential PET-MAD, with every mass set to 25 u, and four hydrogens on each face, which extra anions balance (two H₂O in an oxide). Restraints kept it within 21 Å, the anions apart, and each hydrogen on an anion near its face. That potential, with D3's dispersion, laid the sheet on the film and set the stack's height. Then r²SCAN+rVV10 relaxed its atoms for up to about eight steps at Γ, and r²SCAN at one other k-point lined up the sheet and the film's middle by the potentials at their atoms. The insulator's edges are medians over 6 cells of the glass alone, which PET-MAD quenched and r²SCAN relaxed. They are from PBE0 with 1/ε∞ of exact exchange, in one snapshot of PET-MAD's zero-point and 300 K vibrations. The sheet is cut from the 2H crystal, as r²SCAN+rVV10 relaxes that. Its edges are the free sheet's in HSE06, each moved as spin–orbit coupling moves r²SCAN's. The code is our DFT code, but for the crystal, the spin–orbit shifts and the glass's ε∞, which are VASP's. VASP is version 6.6.1, in our patched build r9 for the channel, and our patched build r10 for the permittivity. Stacks and cells of the glass are tested by their structures, with limits of our own, and those that fail are left out of the means. A stack fails if its film flew apart in the melt, if its film is polarised, if it holds a molecule of N₂, or if it partly crystallised. A cell of the glass fails for either of the last two reasons, and also counts as partly crystallised if neighbouring cations' bond-order vectors q₆ overlap by over 0.5 on average. One with a bond between two anions is also run in r²SCAN on 2×2×2 k-points, and fails unless it has a gap of at least 0.5 eV there. Any that fail several tests are counted under only one. The method's own check against measurements was made without these tests. A film counts as polarised if its ions' formal charges, such as −2 for O, add up to a dipole of over 15 e Å, or if its potential varies by over 1 eV with depth. That potential is r²SCAN's at the atoms, less the bulk glass's, averaged over each of six layers 3 Å deep, and without the part that the two surfaces share in the median of this design's films. PET-MAD gives forces in two ways, as the gradient of its energy and by a quicker direct prediction, which needn't agree with it. The glass alone was quenched with the gradient. The stacks, and the glasses in the method's own check against measurements, were quenched with the direct forces.", "check_against_measurements": {"summary": "This method failed its check, against 20 barriers for holes by photoemission on MoS₂ and WS₂ of one or more layers. A change of insulator was 1.31 eV off (root mean square), where 0.5 was allowed and predicting no change gives 1.28. The values were 1.0 eV off, and the worst, one each of TiO₂ and ZnO, 2.5 eV. Three changes of channel on silica were 0.95 eV off, against 0.57. Six conduction edges by internal photoemission were from 0.4 eV too low to 1.4 eV too high. These figures are from before hydrogen was tethered to the anions in the melt. The channel's gap, which the barrier for electrons subtracts, is unchecked, as are the density, the permittivity and the bonds.", "properties": {}}, "caveats": ["A stack has a gap if r²SCAN gives it over 0.3 eV at its one k-point. The others are averaged in, and the mean is unsound if they are the majority.", "By our own rule, a cell is partly crystallised if its cations' strongest Bragg peak is over half a perfect crystal's. Glassy ones have 0.15 to 0.4 of it, and some lie between.", "The hybrid's gaps of these glasses can miss those of real films by about 2 eV either way. Silica's is 9.9 eV against a measured 8.9 (Afanas'ev and Stesmans, 2000).", "The quick quench leaves defects in some films, such as molecules of water, or silicon with under four anions."], "caution": "Some of these results are doubtful; see the notes after them.", "this_stack": {"electron_barrier_ev": 1.908, "hole_barrier_ev": 2.914, "r2scan_gap_at_one_k_point_ev": 2.299}, "mean_of_all_stacks": {"electron_barrier_ev": 1.739, "hole_barrier_ev": 3.08, "percent_with_a_gap": 100.0}, "stacks_in_the_mean": "7 of 16", "partly_crystallised": false, "strongest_bragg_peak_of_the_cations": 0.231, "closest_pair_across_without_hydrogen": {"atoms": "Se–O", "angstrom": 3.01}, "hydrogens_on_no_anion": 0, "oxygens_with_two_or_more_hydrogens": 0, "silicons_with_under_four_anions": 1, "quench_ps": 14.4, "structure_from_learned_potential": {"lattice_angstrom": [[11.424, 0.0, 0.0], [-5.712, 9.894, 0.0], [0.0, 0.0, 25.986]], "sites_fractional": [["W", 0.1565, 0.6775, 0.0655], ["Se", 0.8225, 0.3414, 0.0022], ["Se", 0.8224, 0.3414, 0.1303], ["W", 0.3221, 0.0077, 0.0665], ["Se", 0.9887, 0.6752, 0.0018], ["Se", 0.9897, 0.6753, 0.1303], ["W", 0.1546, 0.1742, 0.0668], ["Se", 0.822, 0.8412, 0.0024], ["Se", 0.8228, 0.8417, 0.1308], ["W", 0.3233, 0.5096, 0.0664], ["Se", 0.9896, 0.1754, 0.0024], ["Se", 0.9886, 0.1759, 0.1304], ["W", 0.4893, 0.841, 0.0663], ["Se", 0.1569, 0.5094, 0.0022], ["Se", 0.1546, 0.5112, 0.1286], ["W", 0.49, 0.3417, 0.067], ["Se", 0.155, 0.0081, 0.0028], ["Se", 0.1555, 0.008, 0.1305], ["W", 0.6559, 0.675, 0.0669], ["Se", 0.3222, 0.3405, 0.0036], ["Se", 0.3226, 0.3416, 0.1303], ["W", 0.823, 0.0081, 0.0663], ["Se", 0.4899, 0.6745, 0.0026], ["Se", 0.4892, 0.6751, 0.1309], ["W", 0.6565, 0.1746, 0.0665], ["Se", 0.3241, 0.8427, 0.0017], ["Se", 0.3228, 0.842, 0.1304], ["W", 0.8228, 0.5085, 0.0664], ["Se", 0.4894, 0.1747, 0.003], ["Se", 0.4897, 0.1744, 0.1304], ["W", 0.9887, 0.8412, 0.0665], ["Se", 0.6555, 0.5084, 0.0029], ["Se", 0.6567, 0.5082, 0.1309], ["W", 0.9889, 0.3419, 0.0659], ["Se", 0.6564, 0.0078, 0.0022], ["Se", 0.6563, 0.0076, 0.1299], ["Al", 0.3151, 0.9643, 0.6302], ["N", 0.307, 0.1051, 0.8814], ["Al", 0.8992, 0.0924, 0.6443], ["Al", 0.4081, 0.2916, 0.6576], ["Al", 0.5584, 0.07, 0.4682], ["O", 0.5006, 0.8027, 0.3805], ["O", 0.8726, 0.1946, 0.2857], ["O", 0.4604, 0.1752, 0.3116], ["Al", 0.1719, 0.2823, 0.2726], ["Al", 0.4948, 0.6577, 0.3441], ["N", 0.6372, 0.791, 0.4806], ["Al", 0.2201, 0.5462, 0.2831], ["Al", 0.1548, 0.3535, 0.6659], ["N", 0.1836, 0.9461, 0.2669], ["N", 0.5267, 0.7326, 0.6861], ["Al", 0.6508, 0.461, 0.8209], ["O", 0.8702, 0.612, 0.2935], ["O", 0.9891, 0.8362, 0.8408], ["Al", 0.965, 0.9899, 0.5413], ["Al", 0.3631, 0.0027, 0.843], ["O", 0.2286, 0.2708, 0.6299], ["N", 0.9764, 0.2272, 0.6936], ["O", 0.3502, 0.14, 0.6206], ["O", 0.6318, 0.6303, 0.5475], ["O", 0.2258, 0.0715, 0.4469], ["O", 0.401, 0.9134, 0.3115], ["N", 0.6214, 0.8537, 0.5965], ["O", 0.5811, 0.3322, 0.6759], ["Si", 0.6739, 0.81, 0.6508], ["O", 0.103, 0.6592, 0.5594], ["Si", 0.5994, 0.0362, 0.7743], ["O", 0.9221, 0.4278, 0.3218], ["O", 0.8001, 0.5735, 0.4764], ["O", 0.47, 0.6957, 0.8826], ["O", 0.5885, 0.2511, 0.569], ["O", 0.5035, 0.476, 0.629], ["O", 0.5242, 0.8748, 0.7735], ["O", 0.6555, 0.608, 0.8562], ["O", 0.3843, 0.2636, 0.5179], ["Al", 0.4449, 0.8007, 0.6332], ["Al", 0.2008, 0.6673, 0.5026], ["Si", 0.4914, 0.2129, 0.5219], ["Al", 0.6623, 0.4277, 0.4451], ["Si", 0.6389, 0.0133, 0.5862], ["O", 0.2198, 0.3317, 0.8017], ["O", 0.6121, 0.1106, 0.2338], ["O", 0.7386, 0.4904, 0.3842], ["Al", 0.4791, 0.5671, 0.8524], ["O", 0.3884, 0.6232, 0.2935], ["O", 0.73, 0.7076, 0.6403], ["N", 0.2501, 0.3226, 0.4494], ["N", 0.6649, 0.6827, 0.3421], ["Al", 0.8034, 0.731, 0.8213], ["N", 0.3368, 0.2405, 0.7231], ["O", 0.796, 0.9512, 0.3722], ["Al", 0.7631, 0.7145, 0.4899], ["Al", 0.5397, 0.092, 0.2922], ["O", 0.9962, 0.5576, 0.8328], ["N", 0.6183, 0.0128, 0.5231], ["Si", 0.2725, 0.0814, 0.7345], ["O", 0.6232, 0.0592, 0.3449], ["Al", 0.8817, 0.6354, 0.4144], ["N", 0.2297, 0.9501, 0.6958], ["O", 0.2477, 0.8347, 0.8528], ["Si", 0.4473, 0.3084, 0.3093], ["O", 0.6805, 0.3317, 0.7903], ["Al", 0.6796, 0.3456, 0.6201], ["O", 0.3802, 0.7069, 0.5006], ["Si", 0.0753, 0.8053, 0.7055], ["Si", 0.1837, 0.3196, 0.8616], ["O", 0.4744, 0.3789, 0.8083], ["O", 0.5816, 0.4313, 0.2864], ["O", 0.1694, 0.9328, 0.5859], ["O", 0.8454, 0.7709, 0.4217], ["Al", 0.1256, 0.6355, 0.6269], ["O", 0.3172, 0.2788, 0.2759], ["O", 0.7669, 0.2871, 0.6548], ["Si", 0.2426, 0.1929, 0.4833], ["O", 0.42, 0.3442, 0.3678], ["O", 0.808, 0.288, 0.8689], ["Al", 0.9756, 0.3918, 0.8479], ["Al", 0.4759, 0.7192, 0.4432], ["Al", 0.0517, 0.9744, 0.2883], ["O", 0.0304, 0.6943, 0.661], ["O", 0.0698, 0.7176, 0.7593], ["Si", 0.9863, 0.592, 0.3196], ["Al", 0.8726, 0.9177, 0.7387], ["Al", 0.127, 0.0262, 0.8475], ["O", 0.7912, 0.113, 0.6045], ["O", 0.6967, 0.0528, 0.4376], ["O", 0.8689, 0.4244, 0.7265], ["O", 0.311, 0.4548, 0.701], ["O", 0.5361, 0.4662, 0.4535], ["Al", 0.9351, 0.3678, 0.6757], ["Al", 0.4213, 0.5629, 0.6541], ["O", 0.7343, 0.8016, 0.7774], ["O", 0.3496, 0.3974, 0.8856], ["N", 0.4221, 0.967, 0.4203], ["Al", 0.7107, 0.5548, 0.3217], ["Si", 0.6577, 0.5761, 0.6027], ["O", 0.1251, 0.379, 0.3186], ["O", 0.1958, 0.4214, 0.2315], ["O", 0.7644, 0.1009, 0.7694], ["Al", 0.2137, 0.4558, 0.4367], ["O", 0.9645, 0.8472, 0.7194], ["O", 0.3968, 0.6361, 0.5978], ["O", 0.9857, 0.3197, 0.7906], ["N", 0.3872, 0.5572, 0.4051], ["Al", 0.9235, 0.5521, 0.7697], ["Al", 0.2893, 0.9647, 0.4583], ["O", 0.1093, 0.3982, 0.8829], ["O", 0.8675, 0.0235, 0.5018], ["Si", 0.8061, 0.819, 0.3651], ["Al", 0.419, 0.2895, 0.8687], ["Al", 0.7755, 0.0858, 0.3776], ["Si", 0.9297, 0.1834, 0.7587], ["O", 0.9396, 0.8643, 0.3302], ["O", 0.2857, 0.786, 0.6359], ["Al", 0.5526, 0.7447, 0.7581], ["N", 0.6007, 0.336, 0.8805], ["O", 0.1354, 0.1222, 0.5311], ["Al", 0.3566, 0.3938, 0.7607], ["O", 0.5967, 0.2572, 0.4693], ["O", 0.5018, 0.9846, 0.6204], ["Al", 0.5262, 0.7172, 0.545], ["O", 0.7491, 0.5098, 0.5978], ["Si", 0.4053, 0.418, 0.4182], ["O", 0.9935, 0.0352, 0.608], ["O", 0.0443, 0.1154, 0.2702], ["Si", 0.6623, 0.2451, 0.8452], ["O", 0.5669, 0.1109, 0.7284], ["Al", 0.6782, 0.2867, 0.7179], ["O", 0.1705, 0.8069, 0.4847], ["O", 0.0172, 0.6578, 0.3779], ["N", 0.0905, 0.1493, 0.8769], ["O", 0.1312, 0.5277, 0.4629], ["O", 0.7996, 0.5923, 0.789], ["O", 0.9714, 0.0681, 0.7711], ["O", 0.794, 0.9406, 0.6822], ["O", 0.9193, 0.2431, 0.3836], ["O", 0.4098, 0.0517, 0.5101], ["Si", 0.9593, 0.3129, 0.3286], ["O", 0.2351, 0.0282, 0.7939], ["N", 0.1404, 0.6501, 0.289], ["Si", 0.7132, 0.9672, 0.487], ["N", 0.0972, 0.4717, 0.6456], ["O", 0.9286, 0.8198, 0.5278], ["N", 0.5466, 0.081, 0.8315], ["Al", 0.1841, 0.1103, 0.5995], ["O", 0.4577, 0.581, 0.7845], ["Si", 0.4773, 0.9296, 0.3684], ["Al", 0.2334, 0.8296, 0.2876], ["Al", 0.0894, 0.7437, 0.8286], ["Al", 0.075, 0.7985, 0.5432], ["H", 0.7067, 0.1383, 0.2356], ["H", 0.2642, 0.0375, 0.2572], ["H", 0.2614, 0.448, 0.204], ["H", 0.9165, 0.1408, 0.2766], ["H", 0.9939, 0.1242, 0.8851], ["H", 0.3012, 0.0924, 0.9204], ["H", 0.6441, 0.3667, 0.9158], ["H", 0.4057, 0.7218, 0.8735]]}, "structure_after_r2scan": {"lattice_angstrom": [[11.424, 0.0, 0.0], [-5.712, 9.894, 0.0], [0.0, 0.0, 25.986]], "sites_fractional": [["W", 0.1213, 0.6813, 0.0675], ["Se", 0.788, 0.3467, 0.0035], ["Se", 0.7885, 0.3465, 0.1323], ["W", 0.2882, 0.0135, 0.0684], ["Se", 0.9542, 0.6797, 0.0032], ["Se", 0.9548, 0.6801, 0.1323], ["W", 0.1201, 0.179, 0.0678], ["Se", 0.7877, 0.8456, 0.0032], ["Se", 0.7881, 0.8469, 0.1319], ["W", 0.2879, 0.514, 0.0678], ["Se", 0.9552, 0.1804, 0.0029], ["Se", 0.9538, 0.1799, 0.1319], ["W", 0.4549, 0.8459, 0.0675], ["Se", 0.1218, 0.5146, 0.0032], ["Se", 0.1199, 0.5149, 0.1311], ["W", 0.4559, 0.3469, 0.0684], ["Se", 0.1213, 0.0128, 0.0037], ["Se", 0.1206, 0.013, 0.1323], ["W", 0.6209, 0.6796, 0.0679], ["Se", 0.2876, 0.3461, 0.0043], ["Se", 0.2881, 0.3455, 0.1315], ["W", 0.7885, 0.0132, 0.0671], ["Se", 0.4542, 0.6791, 0.0035], ["Se", 0.4546, 0.68, 0.1324], ["W", 0.6223, 0.1794, 0.0681], ["Se", 0.2887, 0.8478, 0.0034], ["Se", 0.2887, 0.8466, 0.1323], ["W", 0.7882, 0.5134, 0.068], ["Se", 0.4557, 0.1803, 0.0046], ["Se", 0.4561, 0.1799, 0.1328], ["W", 0.9545, 0.846, 0.0678], ["Se", 0.621, 0.5132, 0.0037], ["Se", 0.6223, 0.5139, 0.1326], ["W", 0.9546, 0.3468, 0.0674], ["Se", 0.6213, 0.0129, 0.003], ["Se", 0.622, 0.0116, 0.1313], ["Al", 0.3216, 0.9621, 0.6287], ["N", 0.3144, 0.101, 0.8803], ["Al", 0.9068, 0.0904, 0.6432], ["Al", 0.414, 0.2888, 0.6566], ["Al", 0.5669, 0.0687, 0.4665], ["O", 0.5096, 0.8034, 0.3785], ["O", 0.8768, 0.1754, 0.3056], ["O", 0.4628, 0.1754, 0.3105], ["Al", 0.1769, 0.2845, 0.2759], ["Al", 0.5026, 0.6573, 0.3432], ["N", 0.6446, 0.7903, 0.4795], ["Al", 0.2245, 0.5471, 0.2852], ["Al", 0.1625, 0.3512, 0.6649], ["N", 0.1914, 0.9493, 0.2664], ["N", 0.5347, 0.7307, 0.6854], ["Al", 0.6589, 0.4577, 0.82], ["O", 0.8771, 0.6093, 0.2925], ["O", 0.9959, 0.8318, 0.8405], ["Al", 0.9726, 0.9895, 0.5398], ["Al", 0.3716, 0.9981, 0.8429], ["O", 0.2367, 0.2691, 0.6288], ["N", 0.9843, 0.2255, 0.6928], ["O", 0.3577, 0.1382, 0.6192], ["O", 0.6385, 0.6288, 0.5465], ["O", 0.2364, 0.0727, 0.4458], ["O", 0.4115, 0.9168, 0.3101], ["N", 0.6292, 0.8532, 0.5955], ["O", 0.5875, 0.3295, 0.6753], ["Si", 0.6808, 0.8082, 0.6498], ["O", 0.1088, 0.6567, 0.5581], ["Si", 0.6078, 0.0337, 0.7737], ["O", 0.9337, 0.4271, 0.3207], ["O", 0.8076, 0.5722, 0.4757], ["O", 0.483, 0.6958, 0.8819], ["O", 0.5972, 0.25, 0.5677], ["O", 0.5107, 0.4741, 0.6283], ["O", 0.5328, 0.8722, 0.7731], ["O", 0.6634, 0.6044, 0.8554], ["O", 0.3929, 0.2629, 0.517], ["Al", 0.4532, 0.8003, 0.6318], ["Al", 0.2074, 0.667, 0.5014], ["Si", 0.4991, 0.2108, 0.5208], ["Al", 0.6701, 0.4265, 0.4444], ["Si", 0.6477, 0.0135, 0.5847], ["O", 0.2288, 0.3279, 0.8018], ["O", 0.6305, 0.1305, 0.2355], ["O", 0.7457, 0.4907, 0.3833], ["Al", 0.4877, 0.565, 0.8523], ["O", 0.393, 0.618, 0.2933], ["O", 0.7373, 0.7064, 0.639], ["N", 0.2589, 0.3231, 0.4486], ["N", 0.6743, 0.6859, 0.3408], ["Al", 0.8109, 0.7275, 0.8208], ["N", 0.3413, 0.2365, 0.7219], ["O", 0.8111, 0.9566, 0.3735], ["Al", 0.7687, 0.7126, 0.4892], ["Al", 0.5495, 0.0983, 0.2926], ["O", 0.0042, 0.5545, 0.8319], ["N", 0.6294, 0.0145, 0.5214], ["Si", 0.2777, 0.0773, 0.7336], ["O", 0.631, 0.0639, 0.3452], ["Al", 0.8889, 0.635, 0.4141], ["N", 0.2378, 0.9466, 0.6947], ["O", 0.2557, 0.8305, 0.8516], ["Si", 0.4537, 0.311, 0.3083], ["O", 0.6909, 0.3291, 0.7898], ["Al", 0.686, 0.3434, 0.6194], ["O", 0.3873, 0.7087, 0.4999], ["Si", 0.0833, 0.8021, 0.7045], ["Si", 0.1923, 0.3165, 0.8618], ["O", 0.4829, 0.373, 0.8063], ["O", 0.5892, 0.4327, 0.2856], ["O", 0.1763, 0.9311, 0.5845], ["O", 0.8519, 0.7697, 0.4213], ["Al", 0.1333, 0.633, 0.6255], ["O", 0.3241, 0.2851, 0.2752], ["O", 0.7737, 0.2845, 0.6536], ["Si", 0.2514, 0.1931, 0.4823], ["O", 0.4292, 0.3471, 0.3673], ["O", 0.817, 0.2845, 0.8687], ["Al", 0.9847, 0.389, 0.8476], ["Al", 0.4829, 0.7216, 0.4423], ["Al", 0.0592, 0.9753, 0.289], ["O", 0.0385, 0.6917, 0.6597], ["O", 0.0767, 0.7147, 0.7585], ["Si", 0.9939, 0.5919, 0.3192], ["Al", 0.8806, 0.9149, 0.7376], ["Al", 0.1341, 0.0231, 0.8472], ["O", 0.7999, 0.112, 0.6034], ["O", 0.7021, 0.049, 0.4348], ["O", 0.8769, 0.4223, 0.7252], ["O", 0.3186, 0.4525, 0.7003], ["O", 0.5459, 0.4681, 0.453], ["Al", 0.9424, 0.3658, 0.6742], ["Al", 0.428, 0.5613, 0.6532], ["O", 0.7425, 0.7981, 0.7762], ["O", 0.3605, 0.3951, 0.8849], ["N", 0.4283, 0.964, 0.4194], ["Al", 0.7185, 0.5558, 0.3209], ["Si", 0.664, 0.5741, 0.6017], ["O", 0.1363, 0.3804, 0.3253], ["O", 0.1802, 0.4153, 0.2353], ["O", 0.7729, 0.0991, 0.7687], ["Al", 0.2198, 0.4542, 0.4354], ["O", 0.9735, 0.846, 0.7178], ["O", 0.4053, 0.6348, 0.5968], ["O", 0.9946, 0.3168, 0.7902], ["N", 0.3951, 0.5584, 0.4049], ["Al", 0.9305, 0.5481, 0.7691], ["Al", 0.2967, 0.9635, 0.4577], ["O", 0.1197, 0.3974, 0.8826], ["O", 0.8763, 0.0229, 0.4997], ["Si", 0.8148, 0.8213, 0.365], ["Al", 0.4274, 0.2858, 0.8669], ["Al", 0.7911, 0.0939, 0.3748], ["Si", 0.9379, 0.1811, 0.7578], ["O", 0.9481, 0.8619, 0.3304], ["O", 0.2935, 0.7844, 0.6337], ["Al", 0.5603, 0.7417, 0.7576], ["N", 0.6094, 0.3338, 0.8796], ["O", 0.1436, 0.1211, 0.5298], ["Al", 0.3644, 0.3902, 0.7602], ["O", 0.6032, 0.2555, 0.4677], ["O", 0.5098, 0.9842, 0.6185], ["Al", 0.5329, 0.7166, 0.5439], ["O", 0.7556, 0.5078, 0.5971], ["Si", 0.4146, 0.4204, 0.4179], ["O", 0.0016, 0.0345, 0.6067], ["O", 0.0487, 0.1174, 0.2744], ["Si", 0.6716, 0.2424, 0.8449], ["O", 0.5754, 0.1081, 0.7275], ["Al", 0.6857, 0.2837, 0.7171], ["O", 0.1763, 0.806, 0.4838], ["O", 0.0233, 0.6557, 0.3777], ["N", 0.0989, 0.1468, 0.8771], ["O", 0.1398, 0.5298, 0.4607], ["O", 0.807, 0.5894, 0.788], ["O", 0.9793, 0.0654, 0.7697], ["O", 0.8016, 0.9383, 0.6812], ["O", 0.9281, 0.2577, 0.3946], ["O", 0.4182, 0.0498, 0.509], ["Si", 0.9729, 0.3189, 0.3384], ["O", 0.2399, 0.0245, 0.7929], ["N", 0.149, 0.6541, 0.2896], ["Si", 0.7222, 0.9674, 0.4847], ["N", 0.105, 0.469, 0.6442], ["O", 0.9347, 0.8185, 0.527], ["N", 0.555, 0.0785, 0.8309], ["Al", 0.1917, 0.1087, 0.5982], ["O", 0.4664, 0.5777, 0.784], ["Si", 0.4876, 0.9315, 0.3674], ["Al", 0.2423, 0.8338, 0.2875], ["Al", 0.0972, 0.7402, 0.8277], ["Al", 0.0804, 0.796, 0.5424], ["H", 0.7202, 0.1433, 0.2361], ["H", 0.2715, 0.0409, 0.2566], ["H", 0.228, 0.4356, 0.2029], ["H", 0.9303, 0.1326, 0.2909], ["H", 0.0045, 0.1222, 0.8886], ["H", 0.3108, 0.0914, 0.9194], ["H", 0.652, 0.3638, 0.9149], ["H", 0.4144, 0.7192, 0.8755]]}, "definitions": "The barrier for holes is the channel's valence edge less the insulator's, and that for electrons is the insulator's conduction edge less the channel's. By our own rule, the glass's valence edge passes over one filled level for every 20 anions, which in oxides usually puts it 0.2 to 0.7 eV under the highest, and with nitrogen can put it further. Its conduction edge passes over up to as many empty levels that are spread over fewer than ten atoms.", "notes_on_the_results": {"caveats": ["The barriers rest on the dipoles of the film's faces, which the potential and the assumed amount of hydrogen set, and the standard errors leave that out. The potential feels no long-range field, and nothing keeps a film unpolarised. So a stack's barriers are for the film's middle, between faces whose own can differ by up to 1 eV in the stacks that count. An insulator that is grown on a sheet may meet it quite differently, and its screening of the sheet's gap isn't included."]}, "run_times": ["r²SCAN and HSE06 on the channel in our DFT code, 2 runs (3 to 12 atoms): 24 to 45 s each on 16 vCPUs (AMD EPYC, Intel Xeon).", "melt and quench of the film with PET-MAD, 16 runs (162 atoms): 1,344 to 4,142 s each on 4 vCPUs (AMD EPYC, Intel Xeon).", "relaxation of the sheet on the film with PET-MAD and D3, 16 runs (198 atoms): 381 to 976 s each on 4 vCPUs (AMD EPYC).", "r²SCAN+rVV10 relaxation of the stack in our DFT code, 16 runs (198 atoms): 73 to 324 s each on 16 vCPUs (AMD EPYC, Intel Xeon).", "melt, quench and vibrations of the glass with PET-MAD, on its energy's gradient, 6 runs (125 atoms): 3,963 to 4,292 s each on 4 vCPUs (AMD EPYC).", "r²SCAN relaxation of the glass in our DFT code, 6 runs (125 atoms): 87 to 322 s each on 16 vCPUs (AMD EPYC).", "levels of the glass in our DFT code, once with HSE06 and twice with dielectric-dependent PBE0, 6 runs (125 atoms): 143 to 251 s each on 16 vCPUs (AMD EPYC, Intel Xeon)."]}